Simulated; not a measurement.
{"formula": "C11H16Cl2N2OPdS", "space_group": "P-1", "property": "effective masses", "method": {"name": "r²SCAN+rVV10 without spin–orbit coupling or phonons, as the bare bands' conductivity masses, averaged over each edge's carriers at 300 K", "program": "The DFT code and BoltzTraP2 26.3.1"}, "notes": ["A carrier's mass is the harmonic mean over directions.", "The distance to the next band is the least at one k-point, among the states within 0.1 eV of the edge.", "A density-of-states mass gives the effective density of states at 300 K, and can lie under the conductivity mass where a band isn't parabolic.", "Values are capped at 50 mₑ. A heavier mass is only rough, and the interpolation's noise can make it far too light.", "Coordinates of k are in the reciprocal axes of the conventional cell.", "The remaining notes are on the crystal's structure and ground state.", "In a crystal of molecules, the gap in r²SCAN+rVV10 was typically 35 to 45% narrower than by G₀W₀ in our tests."], "structure": {"cell": {"a": 8.222, "b": 9.41, "c": 10.387, "alpha": 110.44, "beta": 111.89, "gamma": 97.25}, "sites": [["N", "2i", 0.0754, 0.1857, 0.1363], ["N", "2i", 0.2617, 0.3743, 0.617], ["H", "2i", 0.1238, 0.2681, -0.0094], ["H", "2i", 0.2037, 0.7725, 0.1718], ["H", "2i", 0.2142, 0.5776, 0.7447], ["H", "2i", 0.2297, 0.5767, 0.5785], ["H", "2i", 0.2843, 0.3572, 0.8177], ["H", "2i", 0.273, 0.3809, 0.4218], ["H", "2i", 0.3066, 0.1179, 0.3108], ["H", "2i", 0.3273, 0.0841, 0.4733], ["H", "2i", 0.3322, 0.9449, 0.8757], ["H", "2i", 0.3541, 0.2126, 0.7057], ["H", "2i", 0.3577, 0.5781, 0.2117], ["H", "2i", 0.4401, 0.8805, 0.1038], ["H", "2i", 0.3837, 0.5806, 0.0503], ["H", "2i", 0.4799, 0.3696, 0.5517], ["H", "2i", 0.4275, 0.3754, 0.2858], ["H", "2i", 0.5012, 0.7701, 0.8224], ["Pd", "2i", 0.0177, 0.7538, 0.4835], ["C", "2i", 0.0175, 0.2201, 0.0151], ["C", "2i", 0.0503, 0.8716, 0.83], ["C", "2i", 0.166, 0.8026, 0.075], ["C", "2i", 0.2379, 0.899, 0.9117], ["C", "2i", 0.2711, 0.1482, 0.4061], ["C", "2i", 0.2891, 0.5492, 0.6767], ["C", "2i", 0.2956, 0.8622, 0.0365], ["C", "2i", 0.3299, 0.3252, 0.4978], ["C", "2i", 0.36, 0.3378, 0.7496], ["C", "2i", 0.4426, 0.5565, 0.1507], ["C", "2i", 0.4898, 0.644, 0.777], ["O", "2i", 0.4354, 0.3933, 0.0957], ["S", "2i", 0.0248, 0.0706, 0.3263], ["Cl", "2i", 0.0638, 0.5841, 0.2827], ["Cl", "2i", 0.3238, 0.8995, 0.6011]], "relaxed_in": "r²SCAN+rVV10", "starting_structure": "a measured one from the Crystallography Open Database"}, "values": {"electron_mass_mₑ": 18, "electron_masses_by_direction_mₑ": {"at 19° from [10−1]": 8.9, "at 20° from [101]": 22, "at 8° from b": "over 50"}, "electron_density_of_states_mass_mₑ": 11, "effective_density_of_conduction_states_at_300_K_per_cm3": 9.6e+20, "conduction_bottom_at": "Γ", "distance_to_the_next_conduction_band_eV": 0.06, "hole_mass_mₑ": 17, "hole_masses_by_direction_mₑ": {"at 7° from [011]": 9.4, "at 12° from [01−1]": 22, "at 12° from the normal to the bc plane": 41}, "hole_density_of_states_mass_mₑ": 9.5, "effective_density_of_valence_states_at_300_K_per_cm3": 7.4e+20, "valence_top_at": "zone-boundary point k = (0.5, 0, −0.5)", "distance_to_the_next_valence_band_eV": 0.03}, "ground_state": {"method": "r²SCAN+rVV10", "program": "dft", "energy_above_hull_meV_per_atom": 242, "magnetic_order": "none"}, "notes_on_the_results": {"notes": ["Electrons, whose edge lies at Γ: 8.86 mₑ at 19° from [10−1], 21.9 at 20° from [101] and 96 at 8° from b, with a harmonic mean of 17.8. Their density-of-states mass, with all bands and valleys, is 11.3 mₑ. At the edge's own wavevector, the next band lies 0.10 eV higher. Among the states within 0.1 eV of the edge, that vertical distance falls to about 0.06 eV.", "The remaining notes are on the crystal's structure and ground state.", "Its volume ends 6% smaller than in the measured structure from which it began. The calculation leaves out thermal and zero-point expansion."], "on_the_method": {"known_error": "We have no test on crystals of molecules or on bands as narrow as its electrons' and holes', whose masses depend strongly on the functional, and whose real carriers often hop as small polarons."}}, "run_times": {"this_property": ["r²SCAN+rVV10 single point with band energies, 5 runs (68 atoms, 18 k-points): from 13 s (bands at 1 k-point) to 2.7 min (bands at 320 k-points) on 16 vCPUs (Intel Xeon), summing to 6.5 min.", "BoltzTraP2, band interpolation and Boltzmann transport (68 atoms, 9 bands, 130 irreducible k-points): 4 s on 4 vCPUs (AMD EPYC).", "Together these used 1.7 vCPU-hours."]}}